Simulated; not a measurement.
{"material": "amorphous SiO₂/largely crystalline HfO₂ with an oxide layer of 50% Ho and 50% Tl", "family": "dipole layers between amorphous silica and largely crystalline hafnia", "design": {"dopant": "Ho", "codopant": "Tl", "share": 50}, "added_cations_1e14_per_cm2": {"Ho": 3.63, "Tl": 3.63}, "method": "Learned potentials made this structure. NEP89 quenched the two films, and PET-MAD relaxed them, and then, with every mass set to 25 u, melted the middle of the stack at 5000 K, held it at 3200 K for 4.5 ps, cooled it to 1400 K in 9 ps and then to 100 K, and relaxed it. r²SCAN in our DFT code at 500 eV (PAW, Γ point, dipole correction) then relaxed it for up to 12 steps, towards 0.12 eV/Å. Atoms tagged 0 stayed where the potentials put them, and those tagged 2 moved as one body. The undoped stacks' and crystalline oxides' values were calculated beforehand in our DFT code, with the same PAW files. A threshold shift is the vacuum step of a blank, which is the same stack with a layer of HfO₂, less this stack's. The learned potential is poor for open 4f shells, so it melted Y in place of Ho, and only the DFT relaxation tells the two apart. There Ho is trivalent, with its 4f electrons held in the core, so their levels are left out of the gap.", "check_against_measurements": "This method missed its check: for six elements, differences between mean shifts were 0.32 V off, where 0.25 was allowed and predicting no change gives 0.44. That supports a large change's direction, and not its size. The other quantities are unchecked. No measured shift was compared for Ho. No measured shift was compared for Tl.", "limits": "There is no silicon channel, gate metal or fixed charge, and the layer was put at the interface by hand. The potentials have no explicit long-range electrostatics. PET-MAD's energies favour large dipoles more than r²SCAN's do, so it probably exaggerates differences between layers. The slab's free faces can set its gap. The melt's height is fixed by an assumed volume for each oxide, which the added thickness mostly repeats.", "note": "This is one small glass. Its step scatters from glass to glass by 0.6 to 1.2 V, depending on the layer, so only the mean of many is a prediction. A state's shares are as our DFT code divides it among the atoms, and another division would give other shares.", "caution": "Some of these results are doubtful; see the notes after them.", "zero_of_the_shifts": "The blank only adds HfO₂ to HfO₂, which should shift nothing, yet its vacuum step lies 0.26 ± 0.05 V from that of the stack with no layer, for an unknown cause. So the zero of these shifts is unsure by about that much, and those from the blank were mostly more negative than the measured ones.", "threshold_shift_of_all_cells_V": {"mean": -0.807, "standard_error": 0.076, "cells": 126, "mean_from_the_stack_with_no_layer": -0.536}, "r2SCAN": {"vacuum_step_hafnia_less_silica_eV": -0.711, "slab_gap_eV": 3.799, "highest_filled_state_shares": {"O": 0.61, "Si": 0.03, "Hf": 0.02, "Tl": 0.34, "Ho": 0.01}, "lowest_empty_state_shares": {"O": 0.39, "Si": 0.0, "Hf": 0.61, "Tl": 0.0, "Ho": 0.0}, "threshold_shift_V": -0.814, "largest_force_left_eV_per_angstrom": 0.093, "dopants": {"Ho": {"effective_coordination_number": 5.13, "oxygen_bond_angstrom": 2.215, "share_of_its_oxygens_on_Si": 0.43, "share_of_its_oxygens_on_Hf": 0.65}, "Tl": {"effective_coordination_number": 3.28, "oxygen_bond_angstrom": 2.685, "share_of_its_oxygens_on_Si": 0.75, "share_of_its_oxygens_on_Hf": 0.42}}, "Si_O_Si_bridges": 43, "oxygens_on_one_Si": 11, "O_O_bonds": 0}, "structure_from_the_learned_potentials": {"cell_angstrom": [10.5, 10.5, 29.0], "elements": "O Si Si O O O Si O O O O Si O Si Si O Si Si O O O Si Si O O O O O O O O O Si O O O Si Si O O O Si O O O O Si O Si O Si O O O O Si O O Si Si O O Si Si O O Si O Si O O O Hf O O Hf O O Hf O O O Hf Hf Hf O O Hf O O Hf O O Hf O O O Hf O O O O O O Hf Hf O O O O O O O O O O O Hf Hf O O O O O O Hf Hf O O Hf O O Hf Hf Hf O O O O Hf O Hf Hf Hf O Tl Tl O O Ho Tl O Tl Ho O O Ho Ho O O", "tags": "1101111001111010111110111011011110010100000000110000011001111100100100001221221122211221221112221111111221112112122212211121221222112222211112211111111111111111", "positions_angstrom": [[1.377, 2.441, 9.694], [1.616, 7.917, 9.42], [0.545, 3.571, 8.878], [0.832, 9.91, 15.09], [0.111, 4.669, 9.962], [6.977, 3.518, 12.552], [6.887, 3.186, 14.139], [4.433, 6.752, 5.291], [5.133, 9.379, 5.786], [6.95, 1.633, 14.588], [4.838, 5.482, 9.508], [10.018, 5.982, 10.724], [7.085, 6.467, 15.746], [8.955, 9.348, 6.927], [4.985, 0.469, 12.246], [5.259, 4.156, 5.346], [0.779, 7.407, 13.253], [7.114, 0.028, 14.378], [0.428, 6.136, 12.247], [5.1, 0.797, 10.618], [8.906, 5.088, 11.77], [8.358, 6.497, 8.181], [2.43, 9.64, 11.675], [6.55, 6.163, 11.905], [0.383, 2.689, 12.23], [4.256, 7.725, 7.728], [8.665, 6.482, 9.781], [0.323, 7.361, 10.125], [6.817, 6.023, 8.104], [4.551, 1.718, 13.084], [6.408, 10.196, 12.848], [5.99, 8.956, 9.918], [5.996, 10.499, 9.502], [9.848, 2.943, 7.903], [9.446, 10.3, 8.141], [3.9, 9.723, 12.334], [4.066, 5.213, 5.725], [0.706, 1.695, 11.063], [5.896, 3.523, 7.757], [5.955, 1.586, 5.831], [10.474, 4.151, 5.614], [6.244, 3.152, 6.211], [1.408, 8.662, 7.964], [2.59, 8.597, 5.723], [10.284, 9.016, 6.002], [8.441, 7.936, 7.501], [7.295, 4.794, 11.563], [9.908, 1.032, 10.412], [6.064, 0.06, 6.445], [7.864, 3.404, 6.024], [1.165, 8.214, 6.431], [2.559, 4.74, 5.277], [1.379, 4.453, 7.78], [7.455, 0.699, 9.504], [1.813, 0.622, 11.555], [1.242, 4.994, 6.228], [0.971, 6.608, 6.26], [2.535, 6.597, 9.319], [9.915, 9.218, 14.942], [8.913, 10.496, 9.698], [8.794, 9.205, 10.614], [6.984, 4.179, 10.071], [9.262, 3.897, 6.689], [3.867, 6.323, 8.518], [2.465, 9.108, 10.13], [5.434, 0.229, 7.945], [4.122, 8.143, 6.13], [1.58, 8.562, 12.466], [6.134, 4.733, 8.818], [9.126, 5.378, 7.331], [7.634, 10.082, 6.288], [3.843, 5.244, 7.324], [0.357, 2.505, 18.319], [5.367, 7.845, 21.906], [5.366, 0.068, 21.713], [8.544, 5.144, 16.356], [8.866, 7.845, 21.905], [7.118, 5.359, 23.668], [1.704, 5.356, 15.942], [0.332, 3.973, 19.79], [8.869, 0.068, 21.713], [0.116, 2.918, 23.718], [8.866, 4.066, 23.294], [2.049, 0.096, 19.576], [9.09, 4.992, 19.63], [3.615, 5.359, 23.668], [8.864, 2.594, 21.905], [5.424, 5.427, 16.153], [3.616, 8.167, 23.72], [7.116, 2.917, 23.723], [5.234, 0.491, 19.438], [1.749, 1.149, 17.942], [9.865, 8.031, 13.76], [8.868, 9.315, 23.296], [0.117, 8.167, 23.719], [0.117, 0.11, 23.67], [10.172, 5.541, 15.473], [2.046, 5.223, 19.336], [5.422, 1.576, 17.907], [1.631, 3.907, 14.601], [6.752, 6.664, 20.116], [6.078, 9.329, 18.614], [0.009, 6.552, 20.02], [0.115, 5.36, 23.668], [1.867, 4.065, 23.294], [9.088, 10.479, 19.594], [3.556, 1.396, 20.146], [9.216, 1.172, 17.996], [7.116, 0.108, 23.67], [3.596, 5.875, 15.91], [5.36, 6.66, 17.99], [8.868, 5.319, 21.71], [3.805, 4.283, 19.248], [1.867, 0.068, 21.713], [5.367, 5.319, 21.712], [5.367, 2.594, 21.907], [7.225, 1.047, 19.973], [5.367, 4.066, 23.295], [7.116, 6.73, 22.194], [8.577, 8.779, 18.826], [6.413, 4.341, 17.492], [8.798, 6.294, 18.048], [1.867, 2.593, 21.905], [0.22, 1.3, 20.089], [3.616, 2.918, 23.721], [3.616, 1.479, 22.196], [5.641, 4.97, 19.454], [7.117, 8.167, 23.722], [1.866, 5.319, 21.711], [1.867, 9.315, 23.295], [7.331, 3.91, 19.822], [3.692, 9.416, 19.426], [0.116, 6.729, 22.194], [5.367, 9.315, 23.296], [0.115, 1.479, 22.195], [1.866, 7.845, 21.903], [3.616, 0.109, 23.671], [9.182, 3.766, 17.758], [1.585, 4.025, 17.582], [10.322, 7.744, 18.274], [1.48, 6.605, 17.811], [7.116, 1.479, 22.196], [3.616, 6.73, 22.194], [5.085, 7.887, 19.546], [8.705, 10.195, 14.366], [2.642, 1.626, 15.207], [2.672, 0.634, 8.161], [6.459, 9.647, 15.529], [8.286, 3.8, 14.782], [7.266, 8.338, 17.035], [3.756, 3.942, 12.56], [0.485, 9.318, 19.299], [2.988, 8.806, 15.579], [7.167, 8.206, 11.469], [9.486, 8.475, 16.376], [3.568, 6.664, 20.096], [7.346, 2.387, 18.066], [10.258, 4.225, 13.507], [5.633, 3.982, 14.77], [1.685, 6.893, 14.462]]}, "structure_after_r2SCAN": {"cell_angstrom": [10.5, 10.5, 29.0], "elements": "O Si Si O O O Si O O O O Si O Si Si O Si Si O O O Si Si O O O O O O O O O Si O O O Si Si O O O Si O O O O Si O Si O Si O O O O Si O O Si Si O O Si Si O O Si O Si O O O Hf O O Hf O O Hf O O O Hf Hf Hf O O Hf O O Hf O O Hf O O O Hf O O O O O O Hf Hf O O O O O O O O O O O Hf Hf O O O O O O Hf Hf O O Hf O O Hf Hf Hf O O O O Hf O Hf Hf Hf O Tl Tl O O Ho Tl O Tl Ho O O Ho Ho O O", "tags": "1101111001111010111110111011011110010100000000110000011001111100100100001221221122211221221112221111111221112112122212211121221222112222211112211111111111111111", "positions_angstrom": [[1.377, 2.453, 9.696], [1.613, 7.919, 9.414], [0.545, 3.571, 8.878], [0.609, 10.086, 14.956], [0.131, 4.68, 9.963], [6.829, 3.594, 12.484], [6.634, 3.349, 14.067], [4.433, 6.752, 5.291], [5.133, 9.379, 5.786], [6.656, 1.815, 14.57], [4.834, 5.474, 9.506], [9.989, 5.986, 10.704], [6.804, 6.748, 15.488], [8.955, 9.348, 6.927], [4.85, 0.577, 12.148], [5.259, 4.156, 5.346], [0.533, 7.578, 13.194], [6.912, 0.237, 14.285], [0.248, 6.231, 12.277], [4.984, 0.824, 10.514], [8.871, 5.02, 11.7], [8.358, 6.497, 8.181], [2.352, 9.684, 11.646], [6.598, 6.261, 11.847], [0.376, 2.766, 12.222], [4.256, 7.725, 7.728], [8.666, 6.49, 9.77], [0.323, 7.352, 10.108], [6.817, 6.023, 8.104], [4.395, 1.861, 12.92], [6.294, 10.384, 12.744], [6.02, 8.997, 9.985], [5.98, 10.516, 9.499], [9.848, 2.943, 7.903], [9.446, 10.3, 8.141], [3.808, 9.802, 12.324], [4.066, 5.213, 5.725], [0.656, 1.755, 11.056], [5.896, 3.523, 7.757], [5.955, 1.586, 5.831], [10.474, 4.151, 5.614], [6.244, 3.152, 6.211], [1.408, 8.662, 7.964], [2.59, 8.597, 5.723], [10.284, 9.016, 6.002], [8.441, 7.936, 7.501], [7.253, 4.846, 11.511], [9.839, 1.132, 10.397], [6.064, 0.06, 6.445], [7.864, 3.404, 6.024], [1.165, 8.214, 6.431], [2.559, 4.74, 5.277], [1.379, 4.453, 7.78], [7.429, 0.735, 9.494], [1.735, 0.655, 11.519], [1.242, 4.994, 6.228], [0.971, 6.608, 6.26], [2.536, 6.602, 9.315], [9.674, 9.448, 14.788], [8.894, 10.545, 9.684], [8.798, 9.258, 10.607], [6.993, 4.176, 10.043], [9.262, 3.897, 6.689], [3.867, 6.323, 8.518], [2.454, 9.119, 10.122], [5.434, 0.229, 7.945], [4.122, 8.143, 6.13], [1.438, 8.643, 12.4], [6.134, 4.733, 8.818], [9.126, 5.378, 7.331], [7.634, 10.082, 6.288], [3.843, 5.244, 7.324], [-0.033, 2.869, 18.154], [4.996, 8.231, 21.679], [4.994, 0.454, 21.486], [8.26, 5.467, 16.14], [8.495, 8.23, 21.678], [6.747, 5.745, 23.441], [1.405, 5.602, 15.84], [-0.075, 4.336, 19.641], [8.498, 0.454, 21.486], [-0.255, 3.304, 23.491], [8.495, 4.452, 23.068], [1.696, 0.472, 19.346], [8.707, 5.362, 19.426], [3.244, 5.745, 23.441], [8.493, 2.98, 21.678], [5.142, 5.71, 15.906], [3.244, 8.553, 23.493], [6.745, 3.303, 23.496], [4.879, 0.844, 19.194], [1.355, 1.518, 17.715], [9.602, 8.28, 13.565], [8.497, 9.701, 23.069], [-0.254, 8.553, 23.492], [-0.254, 0.496, 23.443], [9.896, 5.743, 15.237], [1.671, 5.584, 19.2], [5.066, 1.94, 17.673], [1.381, 4.072, 14.596], [6.388, 7.035, 19.88], [5.749, 9.68, 18.407], [-0.356, 6.919, 19.81], [-0.256, 5.746, 23.441], [1.496, 4.451, 23.067], [8.727, 10.833, 19.37], [3.197, 1.754, 19.917], [8.836, 1.525, 17.783], [6.745, 0.494, 23.443], [3.297, 6.077, 15.757], [5.042, 7.039, 17.728], [8.497, 5.705, 21.483], [3.437, 4.649, 19.121], [1.496, 0.454, 21.486], [4.996, 5.705, 21.485], [4.996, 2.98, 21.68], [6.855, 1.426, 19.74], [4.996, 4.452, 23.068], [6.745, 7.116, 21.967], [8.247, 9.117, 18.631], [6.052, 4.686, 17.309], [8.451, 6.65, 17.818], [1.496, 2.979, 21.678], [-0.151, 1.668, 19.871], [3.245, 3.304, 23.494], [3.245, 1.865, 21.969], [5.271, 5.34, 19.251], [6.746, 8.553, 23.495], [1.494, 5.705, 21.484], [1.496, 9.701, 23.068], [6.951, 4.266, 19.62], [3.32, 9.792, 19.113], [-0.256, 7.115, 21.966], [4.996, 9.701, 23.069], [-0.256, 1.865, 21.968], [1.495, 8.231, 21.676], [3.245, 0.495, 23.444], [8.816, 4.125, 17.597], [1.24, 4.36, 17.497], [10.005, 8.097, 18.081], [1.148, 6.94, 17.633], [6.744, 1.865, 21.969], [3.245, 7.116, 21.967], [4.702, 8.25, 19.28], [8.513, 10.484, 14.243], [2.587, 1.868, 15.26], [2.698, 0.656, 8.178], [6.253, 9.807, 15.384], [8.024, 3.956, 14.736], [6.95, 8.531, 16.932], [3.432, 4.022, 12.434], [0.13, 9.698, 19.074], [2.737, 9.022, 15.512], [7.195, 8.326, 11.568], [9.176, 8.702, 16.183], [3.184, 7.056, 19.862], [6.988, 2.754, 17.882], [10.044, 4.236, 13.478], [5.372, 4.197, 14.606], [1.378, 7.19, 14.483]]}, "notes_on_the_results": {"known_limit": "Where our DFT code holds a lanthanide's 4f shell in the core, it uses pslibrary's PAW files with an added f projector. That projector was set by agreement with VASP, so a repeat in VASP isn't wholly independent. "}, "run_times": ["melt and quench of 2 cells with the learned potential PET-MAD, 64 runs (160 atoms): 2,707 to 10,926 s each on 4 vCPUs (AMD EPYC, Intel Xeon).", "r²SCAN relaxation in our DFT code, 126 runs (160 atoms): 123 to 1,698 s each on 16 vCPUs (AMD EPYC, Intel Xeon).", "HSE06 single point in our DFT code, 4 runs (160 atoms): 469 to 783 s each on 16 vCPUs (AMD EPYC, Intel Xeon)."]}